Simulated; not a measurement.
{"formula": "KWCl6", "space_group": "C2/c", "property": "electric field gradients and quadrupole couplings", "method": {"name": "r²SCAN+U+rVV10 (U = 3 eV on W)", "program": "dft", "known_error": "In our tests on 74 crystals, none a known magnet or with a U, 83 quadrupole couplings lay typically 10% from the measured ones, but small ones can be far off, and in four salts with nearly degenerate d orbitals Fe's Mössbauer splittings were mostly 1.6 to 3 times too large."}, "notes": ["The gradients are for atoms at rest. Vzz is the tensor's principal value of largest size. A coupling is the size of eQVzz/h, for the isotope's tabulated quadrupole moment Q (Stone, IAEA, INDC(NDS)-0833, 2021). A site's number counts its element's sites in the structure's order.", "Spin–orbit coupling is left out, which can move the gradients at and beside W. In our tests it moved some heavy elements' by next to nothing, and Bi's in Bi₂Se₃ by over half.", "We haven't compared a gradient at W with measurement, so the known error doesn't cover it.", "The gradients are those of the magnetic state, whose order, uneven filling of the orbitals or slight distortion can give a site a gradient or an asymmetry that the structure's symmetry forbids. Where it makes a site's atoms differ, the largest is given. An NQR line leaves out the hyperfine field of that order, which would split it.", "The remaining notes are on the crystal's structure and ground state.", "The magnetic orders were compared without spin–orbit coupling, which is strong on W, and can change which is lowest.", "r²SCAN+U+rVV10 can choose the wrong magnetic order, or give one to a crystal that really has none.", "A U can give moments to a compound with one d electron that really has none, as it does the metal SrVO₃, and VO₂, whose ions really pair."], "caution": "The crystal's structure or ground state is in some doubt; see the notes after the results.", "values": {"sites": {"K": {"Vzz_1e21_V_per_m2": 0.56, "asymmetry": 0.54, "isotope": "39K", "quadrupole_coupling_size_MHz": 0.819, "highest_NQR_line_MHz": 0.429}, "W": {"Vzz_1e21_V_per_m2": 27.2, "asymmetry": 0.63}, "Cl1": {"Vzz_1e21_V_per_m2": 11.3, "asymmetry": 0.09, "Vzz_axis": "towards a neighbouring W", "isotope": "35Cl", "quadrupole_coupling_size_MHz": 22.4, "highest_NQR_line_MHz": 11.2}, "Cl2": {"Vzz_1e21_V_per_m2": 12.2, "asymmetry": 0.37, "Vzz_axis": "towards a neighbouring W", "isotope": "35Cl", "quadrupole_coupling_size_MHz": 24.1, "highest_NQR_line_MHz": 12.3}, "Cl3": {"Vzz_1e21_V_per_m2": 12.3, "asymmetry": 0.31, "Vzz_axis": "towards a neighbouring W", "isotope": "35Cl", "quadrupole_coupling_size_MHz": 24.4, "highest_NQR_line_MHz": 12.4}}}, "structure": {"cell": {"a": 11.515, "b": 6.183, "c": 11.706, "beta": 101.28}, "sites": [["K", "4e", 0, 0.082, 0.25], ["W", "4c", 0.25, 0.25, 0], ["Cl", "8f", 0.0771, 0.4017, 0.8957], ["Cl", "8f", 0.1454, 0.0644, 0.5298], ["Cl", "8f", 0.2094, 0.399, 0.1726]], "relaxed_in": "r²SCAN+U+rVV10 (U = 3 eV on W)", "starting_structure": "a calculated one from the Materials Project"}, "ground_state": {"method": "r²SCAN+U+rVV10", "program": "dft", "energy_above_hull_meV_per_atom": 0, "magnetic_order": "antiferromagnetic"}, "notes_on_the_results": {"notes": ["By Löwdin's projections, Cl1's p orbital along the axis of Vzz holds 1.66 electrons, and the two across it 1.85 each on average; Cl2's p orbital along the axis of Vzz holds 1.66 electrons, and the two across it 1.87 each on average; Cl3's p orbital along the axis of Vzz holds 1.66 electrons, and the two across it 1.87 each on average. These counts move charge from anions to cations, so they compare only between sites with like neighbours, and to about 0.03 electron. In our tests such counts followed large changes of a gradient, but not always those of about 10%.", "The remaining notes are on the crystal's structure and ground state.", "The electrons with a U may settle in several states, and this is the lowest that a search found in this cell.", "The gap in r²SCAN+U+rVV10 may be too narrow, but a U on Mo or W can also open a gap in a crystal that is really a metal."]}, "run_times": {"this_property": ["r²SCAN+U+rVV10 single point with electric field gradients (32 atoms, 64 k-points, spin-polarised): 2.3 min on 16 vCPUs (Intel Xeon).", "r²SCAN+U+rVV10 single point (32 atoms, 64 k-points, spin-polarised): 2.2 min on 16 vCPUs (Intel Xeon).", "Together these used 72 vCPU-minutes."]}}